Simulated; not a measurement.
{"formula": "LaRu2P", "space_group": "Cmcm", "property": "magnetic ground state among collinear orders", "method": {"name": "r²SCAN", "program": "dft", "known_error": "On metals with no moment on V to Ni or in an f shell in our tests, it told rightly whether a magnet has a net moment or is an antiferromagnet in 4 of 7, gave moments to 7 of 18 that have no magnetic order, and made weak magnets' moments several times too large. Its competing phases and elements may have used any of our builds. Put on one zero, their energies agreed within 0.13 meV per atom in nine of ten, but about one magnetic run in fifty ended in another state."}, "notes": ["The moments are spins alone, and a site's is that within a sphere whose radius is about 0.4 of its atom's shortest bond.", "A label such as Ru1 counts that element's sites, in the structure's order."], "caution": "Some of these results are doubtful; see the notes after them.", "values": {"magnetic_order": "antiferromagnetic", "kind_of_order_is_decided_in_this_method": false, "net_moment_μB_per_formula_unit": 0.0, "site_moments_μB": {"Ru1": [0.3, -0.3]}, "list_of_orders": [{"order": "the ground state's order (spins opposed in none of the Ru1–Ru1 pairs at 4.17 Å and all at 7.79 Å)", "energy_meV_per_magnetic_atom": -4.1}, {"order": "spins opposed in all of the Ru1–Ru1 pairs at 4.17 Å and half at 7.79 Å", "energy_meV_per_magnetic_atom": -2.7}, {"order": "parallel spins", "energy_meV_per_magnetic_atom": 0}, {"order": "no moments", "energy_meV_per_magnetic_atom": 4.0}]}, "structure": {"cell": {"a": 4.175, "b": 17.183, "c": 4.069}, "sites": [["La", "4c", 0, 0.0999, 0.25], ["Ru", "4c", 0, 0.4602, 0.25], ["Ru", "4c", 0, 0.7506, 0.25], ["P", "4c", 0, 0.3185, 0.25]], "relaxed_in": "r²SCAN", "starting_structure": "a calculated one from the Alexandria database"}, "ground_state": {"method": "r²SCAN", "program": "dft", "energy_above_hull_meV_per_atom": 85}, "notes_on_the_results": {"notes": ["By their coarse meshes of k-points, the list's energies can be several meV off.", "The magnetic order is undecided, since the lowest states are too close to rank with confidence. The values are for one of them. Spins are parallel out to 7.52 Å, and opposed in all of the Ru1–Ru1 pairs at 7.79 Å and in none at 8.14 Å. The spins form (010) layers 1.4 to 7.2 Å apart, two up and two down. DFT often gives a metal weak moments that the real one lacks, so this one's may not be real.", "This is the lowest state found from nine collinear starts. The list's distances and energies, per magnetic atom, are from rougher runs with fewer k-points, on the structure relaxed from parallel spins. With the full k-points, and relaxed only where that promised a gain, this state lies 3.6 meV per magnetic atom below parallel spins. Relaxing this order promised next to no gain, so its structure is the one to which the parallel start relaxed. The atoms that count as magnetic here are half of the Ru.", "The ground state leaves out spin–orbit coupling, which is strong on Ru, and can change or remove the moments, and with them the order and any gap."]}}